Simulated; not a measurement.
{"formula": "AgZn2WO6", "space_group": "C2/m", "property": "effective masses", "method": {"name": "r²SCAN without spin–orbit coupling or phonons, as the bare bands' conductivity masses, averaged over each edge's carriers at 300 K", "program": "The DFT code and BoltzTraP2 26.3.1"}, "notes": ["A carrier's mass is the harmonic mean over directions.", "The distance to the next band is the least at one k-point, among the states within 0.1 eV of the edge.", "The masses are averaged over magnetic domains.", "The moments are held in their order, which a real crystal may have lost at 300 K. Another order, even of nearly the same energy, can halve or double a heavy mass.", "The remaining notes are on the crystal's structure and ground state.", "r²SCAN can choose the wrong magnetic order, or give one to a crystal that really has none."], "caution": "Some of these results are doubtful; see the notes after them.", "structure": {"cell": {"a": 10.207, "b": 5.415, "c": 4.979, "beta": 118.1}, "sites": [["Ag", "2a", 0, 0, 0], ["Zn", "4i", 0.2507, 0, 0.8282], ["W", "2d", 0, 0.5, 0.5], ["O", "4i", 0.3371, 0, 0.5687], ["O", "8j", 0.1002, 0.2503, 0.8169]], "relaxed_in": "r²SCAN", "starting_structure": "a calculated one from the Materials Project"}, "values": {"electron_mass_mₑ": 5.0, "electron_masses_by_direction_mₑ": {"along b": 2.4, "at 7° from the normal to the ab plane": 8.6, "at 7° from a": 16}, "electron_density_of_states_mass_mₑ": 8.1, "effective_density_of_conduction_states_at_300_K_per_cm3": 5.8e+20, "distance_to_the_next_conduction_band_of_its_spin_eV": 1.65, "hole_mass_mₑ": 8.3, "hole_masses_by_direction_mₑ": {"at 24° from the normal to the ab plane": 6.1, "at 4° from [10−1]": 9.4, "along b": 11}, "hole_density_of_states_mass_mₑ": 5.9, "effective_density_of_valence_states_at_300_K_per_cm3": 3.6e+20, "distance_to_the_next_valence_band_of_its_spin_eV": 0.64}, "ground_state": {"method": "r²SCAN", "program": "dft", "energy_above_hull_meV_per_atom": 90, "magnetic_order": "antiferromagnetic"}, "notes_on_the_results": {"notes": ["The gap of these bands, 0.64 eV, is well under HSE06's, 1.87, so their edges may be other states than the real ones, or have other shapes.", "The magnetic cell is twice as large as the crystal's primitive cell. That folds the bands, so the next band can be the same one, brought from another wavevector.", "The remaining notes are on the crystal's structure and ground state.", "Learned potentials relaxed some other structures of this formula and put them higher, and DFT didn't calculate them, so one may still be lower.", "Without a U, the gap in r²SCAN of a compound with moments on an open d shell can be several times too narrow."], "on_the_method": {"known_error": "We have no test on magnets or on bands as narrow as its electrons' and holes', whose masses depend strongly on the functional, and whose real carriers often hop as small polarons."}}, "run_times": {"this_property": ["r²SCAN single point with band energies, 6 runs (20 atoms, 192 k-points, spin-polarised): from 35 s (bands at 1 k-point) to 62 s (bands at 320 k-points) on 16 vCPUs (AMD EPYC), summing to 5.0 min.", "BoltzTraP2, band interpolation and Boltzmann transport (20 atoms, 4 bands, 633 irreducible k-points): 10 s on 4 vCPUs (AMD EPYC).", "Together these used 80 vCPU-minutes."]}}